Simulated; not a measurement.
{"material": "amorphous Sc₀.₅Si₀.₅O₁.₀₇N₀.₄₆ on 4H-SiC", "family": "amorphous insulators on GaN and silicon carbide", "design": {"channel": "4H-SiC", "host": "Sc", "guest": "Si", "share": 0.5, "nitrogen": 0.3}, "what": "one cell of amorphous Sc₀.₅Si₀.₅O₁.₀₇N₀.₄₆", "formula": "Sc23N21O49Si23", "method": "Quenched from the melt with the learned potential PET-MAD, which also gave the vibrations, and relaxed with its cell in r²SCAN (our DFT code). The gap with vibrations is from one snapshot, so its difference from the gap at rest is noisy. A gap is at Γ. It passes over one filled level for every 20 anions, and up to as many empty ones that are spread over fewer than ten atoms. The optical permittivity is from r²SCAN in VASP.", "check_against_measurements": {"summary": "Barriers for holes were compared with 18 photoemission values from three groups, mostly of simple oxides on GaN. A change of insulator within one group's values was 0.63 eV off, against 1.03 eV for predicting no change, but among the metal oxides alone it was hardly better than predicting no change. Barriers for electrons failed the same check (1.6 eV off, no better than no change), and oxynitrides, the interface's own dipole and the other properties are unchecked.", "properties": {"barrier for holes": {"bar": "missed, with an error in a change of 0.63 eV, where 0.5 was allowed and predicting no change gives 1.03", "least_change_taken_as_resolved": "0.65 eV"}}, "failed": {"barrier for electrons": "an error in a change of 1.63 eV, against a bar of 0.50 and 1.60 for predicting no change"}}, "known_limit": "Against 12 measured cases on GaN and SiC, ten of this method's conduction edges were within about 0.8 eV, as often high as low. MgO's was about 3 eV too low, and that of an oxide of Al and Ti 1.5 eV too high. So a change in the barrier for electrons between insulators was no better than predicting none.", "caveats": ["By our own rule, a cell is partly crystallised if its cations' strongest Bragg peak is over half a perfect crystal's. Glassy ones have 0.15 to 0.4 of it, and some lie between.", "The hybrid's gaps of these glasses can miss those of real films by about 2 eV either way. Silica's is 9.9 eV against a measured 8.9 (Afanas'ev and Stesmans, 2000), and MgO's barriers on GaN are 2.3 eV for holes and 0.1 for electrons, against a measured 1.2 and 2.8 (Supardan and colleagues, 2019)."], "quench_ps": 13.8, "partly_crystallised": false, "density_g_cm3": 3.082, "optical_permittivity_zz": 3.654, "gap_ev": {"r2scan": 3.916, "hse06": 5.05, "dielectric_dependent_pbe0": 5.817, "dielectric_dependent_pbe0_with_vibrations": 5.6}, "cations": {"Sc": {"anions_around": 5.913, "median_bond_angstrom": 2.156}, "Si": {"anions_around": 4.043, "median_bond_angstrom": 1.668}}, "largest_force_left_ev_angstrom": 0.027, "structure_from_learned_potential": {"lattice_angstrom": [[11.449, 0.0, 0.0], [0.0, 11.449, 0.0], [0.0, 0.0, 11.449]], "sites_fractional": [["O", 0.4848, 0.7224, 0.6584], ["Si", 0.8106, 0.6293, 0.6211], ["O", 0.2675, 0.112, 0.2604], ["Sc", 0.6213, 0.0576, 0.832], ["Sc", 0.0712, 0.7728, 0.6912], ["O", 0.4549, 0.8653, 0.1524], ["Si", 0.9356, 0.9899, 0.8901], ["Sc", 0.2414, 0.0359, 0.4123], ["Sc", 0.1653, 0.6814, 0.9423], ["O", 0.9644, 0.2747, 0.5079], ["O", 0.5517, 0.0555, 0.285], ["O", 0.4676, 0.5484, 0.181], ["N", 0.1271, 0.6028, 0.6231], ["O", 0.0165, 0.6603, 0.8223], ["Si", 0.5726, 0.2494, 0.9869], ["N", 0.2978, 0.4923, 0.9725], ["O", 0.7332, 0.5034, 0.3613], ["Si", 0.9943, 0.8203, 0.0721], ["O", 0.4703, 0.9802, 0.7827], ["N", 0.4801, 0.1414, 0.9451], ["O", 0.7917, 0.1238, 0.393], ["Si", 0.6029, 0.2522, 0.5763], ["O", 0.0792, 0.7277, 0.4301], ["Sc", 0.1978, 0.2413, 0.8067], ["O", 0.258, 0.1698, 0.5379], ["O", 0.5191, 0.3644, 0.5911], ["Sc", 0.8382, 0.3941, 0.4731], ["Sc", 0.0128, 0.6147, 0.2495], ["O", 0.8238, 0.0721, 0.8435], ["Si", 0.7336, 0.8577, 0.9973], ["O", 0.2404, 0.8666, 0.3232], ["Sc", 0.5804, 0.6611, 0.7907], ["Si", 0.2078, 0.3944, 0.0384], ["O", 0.1113, 0.9158, 0.581], ["N", 0.0948, 0.3259, 0.686], ["Sc", 0.3877, 0.1102, 0.6503], ["O", 0.5433, 0.3449, 0.261], ["O", 0.6811, 0.2395, 0.8845], ["N", 0.6365, 0.9514, 0.4873], ["O", 0.3546, 0.2865, 0.732], ["Si", 0.3876, 0.0455, 0.8818], ["O", 0.2179, 0.772, 0.8005], ["Si", 0.7418, 0.7933, 0.2528], ["O", 0.0041, 0.5231, 0.4027], ["Sc", 0.1906, 0.3282, 0.5239], ["O", 0.8826, 0.9496, 0.5147], ["Sc", 0.2947, 0.5652, 0.16], ["Si", 0.4155, 0.4038, 0.678], ["O", 0.6267, 0.1953, 0.1073], ["O", 0.5111, 0.6236, 0.9592], ["N", 0.7125, 0.7674, 0.112], ["N", 0.8854, 0.8937, 0.9979], ["Si", 0.7844, 0.4445, 0.2363], ["Sc", 0.8614, 0.6545, 0.9033], ["O", 0.9862, 0.6796, 0.0458], ["N", 0.4558, 0.5052, 0.778], ["N", 0.5158, 0.3861, 0.0093], ["O", 0.9952, 0.1045, 0.6489], ["N", 0.8463, 0.6978, 0.32], ["Sc", 0.9612, 0.4149, 0.0336], ["Si", 0.7676, 0.989, 0.426], ["O", 0.3234, 0.969, 0.9845], ["O", 0.1227, 0.852, 0.0142], ["N", 0.894, 0.2502, 0.997], ["N", 0.7971, 0.9199, 0.2996], ["O", 0.0, 0.906, 0.7945], ["Si", 0.218, 0.7394, 0.3861], ["O", 0.7302, 0.3019, 0.5624], ["O", 0.924, 0.7199, 0.5812], ["Sc", 0.3125, 0.6337, 0.6372], ["Si", 0.8251, 0.2185, 0.8733], ["Sc", 0.171, 0.9505, 0.8656], ["N", 0.8195, 0.3148, 0.2906], ["O", 0.3177, 0.4589, 0.5871], ["O", 0.9051, 0.4855, 0.8935], ["O", 0.6844, 0.4751, 0.14], ["O", 0.4102, 0.0077, 0.4843], ["N", 0.0584, 0.1926, 0.1682], ["Sc", 0.5575, 0.781, 0.506], ["Si", 0.5363, 0.0426, 0.4261], ["Sc", 0.5332, 0.0282, 0.1041], ["Si", 0.7226, 0.6434, 0.3892], ["O", 0.2853, 0.712, 0.0769], ["N", 0.6449, 0.9712, 0.9857], ["O", 0.562, 0.1845, 0.4545], ["Si", 0.976, 0.2454, 0.6491], ["O", 0.0196, 0.8206, 0.2109], ["N", 0.2733, 0.0795, 0.7915], ["N", 0.0495, 0.0761, 0.9316], ["O", 0.0518, 0.0531, 0.4159], ["O", 0.5678, 0.1564, 0.6745], ["O", 0.1472, 0.2896, 0.3544], ["N", 0.9031, 0.5126, 0.5996], ["Sc", 0.5401, 0.7135, 0.1345], ["Sc", 0.2842, 0.8752, 0.1358], ["Sc", 0.6578, 0.2153, 0.2843], ["Si", 0.1891, 0.2287, 0.2314], ["N", 0.1207, 0.3063, 0.9614], ["O", 0.7561, 0.6176, 0.7505], ["O", 0.2074, 0.6348, 0.2896], ["O", 0.3176, 0.7179, 0.4837], ["N", 0.6991, 0.665, 0.5321], ["N", 0.6177, 0.7276, 0.3213], ["O", 0.1224, 0.4942, 0.106], ["Sc", 0.0147, 0.4907, 0.7407], ["Sc", 0.9545, 0.1999, 0.3311], ["O", 0.7151, 0.77, 0.8844], ["O", 0.8765, 0.272, 0.7499], ["Sc", 0.9462, 0.8424, 0.369], ["Si", 0.0308, 0.1916, 0.022], ["Si", 0.0169, 0.6038, 0.5223], ["Si", 0.4425, 0.497, 0.9275], ["Si", 0.5477, 0.4317, 0.1529], ["Si", 0.0124, 0.009, 0.5472], ["O", 0.8979, 0.5031, 0.1754], ["O", 0.2665, 0.3259, 0.1522]]}, "structure_after_r2scan": {"lattice_angstrom": [[11.214, -0.22, -0.187], [-0.22, 11.767, 0.244], [-0.187, 0.244, 11.274]], "sites_fractional": [["O", 0.4844, 0.7269, 0.6592], ["Si", 0.8112, 0.6192, 0.6274], ["O", 0.265, 0.1402, 0.2671], ["Sc", 0.6233, 0.0585, 0.8288], ["Sc", 0.0708, 0.7762, 0.7042], ["O", 0.4692, 0.8572, 0.1569], ["Si", 0.9355, 0.9943, 0.896], ["Sc", 0.2326, 0.0436, 0.4065], ["Sc", 0.1609, 0.6811, 0.956], ["O", 0.9701, 0.2776, 0.5016], ["O", 0.5368, 0.059, 0.2786], ["O", 0.462, 0.5368, 0.1721], ["N", 0.1373, 0.6074, 0.6408], ["O", 0.0143, 0.6545, 0.8311], ["Si", 0.5733, 0.2492, 0.978], ["N", 0.2973, 0.5026, 0.9518], ["O", 0.7255, 0.4975, 0.3623], ["Si", 0.9949, 0.8272, 0.0872], ["O", 0.4672, 0.9812, 0.779], ["N", 0.4851, 0.1379, 0.9364], ["O", 0.7856, 0.1163, 0.3736], ["Si", 0.6063, 0.25, 0.5669], ["O", 0.0881, 0.7248, 0.4393], ["Sc", 0.2043, 0.2364, 0.8067], ["O", 0.2511, 0.1686, 0.5325], ["O", 0.5286, 0.3614, 0.5819], ["Sc", 0.8513, 0.4022, 0.4713], ["Sc", 0.0003, 0.6319, 0.2603], ["O", 0.8238, 0.0753, 0.8417], ["Si", 0.7356, 0.8526, 0.9971], ["O", 0.2439, 0.8697, 0.3216], ["Sc", 0.5922, 0.6646, 0.7862], ["Si", 0.2094, 0.4047, 0.0205], ["O", 0.094, 0.9146, 0.5749], ["N", 0.1007, 0.328, 0.686], ["Sc", 0.3842, 0.1103, 0.6457], ["O", 0.5376, 0.3383, 0.2521], ["O", 0.682, 0.243, 0.8758], ["N", 0.6238, 0.9472, 0.4792], ["O", 0.3584, 0.2846, 0.7198], ["Si", 0.3895, 0.0413, 0.8785], ["O", 0.2068, 0.7899, 0.8233], ["Si", 0.7367, 0.7839, 0.2565], ["O", 0.0051, 0.5269, 0.4148], ["Sc", 0.1964, 0.3276, 0.5227], ["O", 0.8707, 0.9563, 0.5203], ["Sc", 0.2864, 0.5526, 0.1717], ["Si", 0.4242, 0.4004, 0.6646], ["O", 0.6311, 0.1958, 0.1016], ["O", 0.5192, 0.6167, 0.9476], ["N", 0.7117, 0.7589, 0.1125], ["N", 0.8872, 0.9016, 0.0096], ["Si", 0.7766, 0.4518, 0.2349], ["Sc", 0.8629, 0.6384, 0.9199], ["O", 0.9885, 0.6907, 0.0577], ["N", 0.4597, 0.5036, 0.7613], ["N", 0.511, 0.3807, 0.9967], ["O", 0.9973, 0.109, 0.6494], ["N", 0.8395, 0.6917, 0.3337], ["Sc", 0.9557, 0.398, 0.0649], ["Si", 0.7579, 0.9845, 0.4183], ["O", 0.3365, 0.9668, 0.9926], ["O", 0.1301, 0.8563, 0.0382], ["N", 0.8957, 0.2433, 0.9954], ["N", 0.7934, 0.9065, 0.3065], ["O", 0.9969, 0.9119, 0.8026], ["Si", 0.2236, 0.7422, 0.3839], ["O", 0.7382, 0.2949, 0.5456], ["O", 0.9248, 0.7146, 0.5808], ["Sc", 0.3248, 0.6196, 0.6331], ["Si", 0.8258, 0.218, 0.8686], ["Sc", 0.1688, 0.9525, 0.8808], ["N", 0.8204, 0.3232, 0.28], ["O", 0.3251, 0.457, 0.5688], ["O", 0.9116, 0.4766, 0.9146], ["O", 0.6775, 0.4795, 0.1317], ["O", 0.3986, 0.0118, 0.4846], ["N", 0.0573, 0.2218, 0.1683], ["Sc", 0.5442, 0.7742, 0.4974], ["Si", 0.5255, 0.0423, 0.4221], ["Sc", 0.5351, 0.0201, 0.0973], ["Si", 0.7111, 0.6319, 0.396], ["O", 0.3031, 0.7014, 0.0807], ["N", 0.6447, 0.9615, 0.9816], ["O", 0.5578, 0.1808, 0.448], ["Si", 0.9804, 0.2464, 0.6466], ["O", 0.0082, 0.8195, 0.2304], ["N", 0.27, 0.0766, 0.7904], ["N", 0.0544, 0.079, 0.9401], ["O", 0.044, 0.0674, 0.4162], ["O", 0.5708, 0.1556, 0.6691], ["O", 0.1606, 0.3232, 0.3492], ["N", 0.9071, 0.5104, 0.6122], ["Sc", 0.5319, 0.7045, 0.1257], ["Sc", 0.2963, 0.8585, 0.1401], ["Sc", 0.6513, 0.2152, 0.2782], ["Si", 0.1941, 0.2554, 0.2334], ["N", 0.1282, 0.3052, 0.9524], ["O", 0.764, 0.6101, 0.7611], ["O", 0.2026, 0.6454, 0.284], ["O", 0.3359, 0.7141, 0.4736], ["N", 0.69, 0.6489, 0.5406], ["N", 0.608, 0.7145, 0.3215], ["O", 0.1215, 0.4973, 0.0854], ["Sc", 0.0195, 0.481, 0.7609], ["Sc", 0.9458, 0.2035, 0.3271], ["O", 0.7246, 0.7686, 0.8828], ["O", 0.8789, 0.2722, 0.7436], ["Sc", 0.939, 0.8324, 0.3994], ["Si", 0.0362, 0.1955, 0.0195], ["Si", 0.0243, 0.6035, 0.535], ["Si", 0.4435, 0.4963, 0.9124], ["Si", 0.5395, 0.4263, 0.1419], ["Si", 0.0047, 0.0165, 0.5482], ["O", 0.8937, 0.516, 0.1779], ["O", 0.273, 0.3505, 0.1473]]}, "run_times": ["r²SCAN and HSE06 on the channel's crystal in our DFT code (8 atoms): 8 s on 16 vCPUs (Intel Xeon).", "melt, quench and vibrations of the glass with PET-MAD, 6 runs (116 atoms): 2,148 to 4,333 s each on 4 vCPUs (AMD EPYC).", "r²SCAN relaxation of the glass in our DFT code, 6 runs (116 atoms): 137 to 401 s each on 16 vCPUs (AMD EPYC, Intel Xeon).", "levels of the glass in our DFT code, once with HSE06 and twice with dielectric-dependent PBE0, 6 runs (116 atoms): 233 to 393 s each on 16 vCPUs (AMD EPYC, Intel Xeon).", "melt and quench of the insulator on the channel with PET-MAD, 10 runs (289 atoms): 1,191 to 6,418 s each on 16 vCPUs (AMD EPYC, Intel Xeon).", "r²SCAN relaxation of the stack in our DFT code, 10 runs (385 atoms): 207 to 431 s each on 16 vCPUs (Intel Xeon)."]}